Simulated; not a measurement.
{"formula": "GdAgW2O8", "space_group": "C2/m", "property": "refractive index and optical absorption", "method": {"name": "r²SCAN by independent particles, moved to HSE06's gap, without excitons, local fields, phonons or spin–orbit coupling", "program": "dft", "known_error": "We have no test on magnets, and in our tests on 54 other crystals with direct gaps over 1.2 eV, it missed the refractive index measured below the gap by 3% on average."}, "notes": ["In a magnet one shift for all transitions is crude, and those within an ion's own shell, which colour many such crystals, are missing. If p, d or f levels of W form a band edge, spin–orbit coupling mixes them, which can brighten a weak or forbidden transition, though not one that parity forbids, and can shrink the spread between polarisations. r²SCAN misplaces the f levels of Gd, so the transitions from or to them are unreliable.", "Spin–orbit coupling, which is left out, narrows the band gap by an estimated 0.09 eV, and may move the onsets by as much.", "The onsets share the error of HSE06's gap. In our tests on 35 oxides of early transition metals to which it gave over 4 eV, HSE06's gap was always wider than the measured one, mostly an edge of absorption, by 1.0 eV on average.", "Coordinates of k are in the reciprocal axes of the conventional cell.", "The remaining notes are on the crystal's structure and ground state.", "In a wide-gap oxide of Ti, V, Nb, Ta, Mo or W, the gap in r²SCAN is typically 0 to 15% below the measured edge of absorption, by our tests.", "r²SCAN can choose the wrong magnetic order, or give one to a crystal that really has none."], "caution": "The crystal's structure or ground state is in some doubt; see the notes after the results.", "structure": {"cell": {"a": 9.979, "b": 10.815, "c": 7.261, "beta": 127.45}, "sites": [["Ag", "4i", 0.187, 0, 0.5151], ["Gd", "4g", 0, 0.1945, 0], ["W", "4h", 0, 0.3344, 0.5], ["W", "4i", 0.293, 0, 0.0301], ["O", "4i", 0.0608, 0, 0.8664], ["O", "4i", 0.4789, 0, 0.6625], ["O", "8j", 0.0495, 0.235, 0.3557], ["O", "8j", 0.173, 0.3718, 0.0901], ["O", "8j", 0.2237, 0.3764, 0.7535]], "relaxed_in": "r²SCAN", "starting_structure": "a calculated one from the Materials Project"}, "values": {"refractive_index_at_long_wavelengths": 2.14, "electronic_permittivity": 4.59, "refractive_index_at_589_nm": 2.2, "refractive_index_at_589_nm_by_polarisation": {"along b": 2.18, "at 19° from c": 2.19, "at 18° from a": 2.23}, "birefringence_at_long_wavelengths": 0.044, "birefringence_at_589_nm": 0.052, "abbe_number": 29, "onset_of_direct_absorption_at_1_per_μm_eV": 4.7, "onset_above_band_gap_eV": 0.21, "onset_of_direct_absorption_at_10_per_μm_eV": 5.17, "direct_absorption_at_589_nm_per_μm": 0, "efficiency_of_an_ideal_solar_cell_0.5_μm_thick_by_direct_absorption_percent": 0.0}, "ground_state": {"method": "r²SCAN", "program": "dft", "energy_above_hull_meV_per_atom": 0, "magnetic_order": "ferromagnetic", "kind_of_order_is_decided_in_this_method": false}, "notes_on_the_results": {"notes": ["Every transition is moved up by 1.19 eV, which makes the least direct gap 4.51 eV, as in HSE06. The band gap in HSE06 is 4.49 eV, and without a phonon or the flip of a spin nothing is absorbed between the two.", "The transition across r²SCAN's least direct gap, at a point near k = (0, 0.31, 0), is weak: its Kane energy 2|p|²/m is 0.02 eV, as a mean over polarisations. The first transition at that point whose mean Kane energy is 1 eV or more lies 1.37 eV higher.", "Some polarisation reaches 1 per μm at 4.65 eV, and at 4.78 eV all of them do, a spread of 0.13 eV. The first polarisation lies at 19° from c and the last along b, 90° apart.", "Up to 12 eV, the mean ε₂, smoothed by 0.1 eV, has peaks of 6.7 at 6.3 eV and 5.1 at 10.9 eV.", "The remaining notes are on the crystal's structure and ground state.", "The magnetic order is undecided, since the lowest states are too close to rank with confidence."]}, "run_times": {"this_property": ["HSE06 single point with band energies (24 atoms, 16 k-points, bands at 4 k-points, spin-polarised): 70 s on 16 vCPUs (Intel Xeon).", "r²SCAN single point with independent-particle optics (24 atoms, 5×5×5 k-mesh, 233 bands, k·p interpolation between the k-points, spin-polarised): 2.2 min on 16 vCPUs (Intel Xeon).", "r²SCAN single point with independent-particle optics (24 atoms, 5×5×5 k-mesh, 1 k-point for the optics, 81 empty bands, spin-polarised): 60 s on 16 vCPUs (AMD EPYC).", "Together these used 70 vCPU-minutes."]}}